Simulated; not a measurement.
{"formula": "GaAl4P5", "space_group": "Imm2", "property": "point defect", "of": {"defect": "Si on Al's site", "site": ["Al", "4d", 0, 0.4002, 0]}, "method": {"name": "r²SCAN supercell at one k-point, searched from several starting structures in PBEsol, corrected for its size, and set against HSE06's band edges", "program": "VASP 6.6.1, with our DFT code for the band edges and the permittivity, and pydefect 0.10.1 for the correction", "known_error": "Twenty donors' levels were 0.15 eV from measured ones on average, but the seven deeper than 0.1 eV were 0.4 off and the worst 1.4; formation energies were 0.5 eV off for Schottky and Frenkel pairs, nearly all in halides, and a like calculation of neutral oxygen vacancies was 0.8 eV off."}, "notes": ["Only the nearest neighbours are listed, so longer bonds may be left out.", "The remaining notes are on the crystal's structure and ground state.", "The gap in r²SCAN is typically 20 to 30% too narrow, by our tests."], "caution": "Some of these results are doubtful; see the notes after them.", "values": {"host_band_gap_eV": 2.27, "stable_charges": [1, 0], "transition_levels": [{"charges": "+1/0", "above_valence_band_eV": 2.23, "below_conduction_band_eV": 0.05, "kind": "shallow donor"}], "formation_energy_with_fermi_level_at_valence_band_top_eV": {"+1": -1.24, "0": 0.99}, "formation_energy_with_fermi_level_in_mid_gap_eV": -0.1, "growth_for_these_energies": {"favours_the_defect": "most", "chemical_potentials_from_elements_at_0_K_eV": {"Si": 0.0, "Al": -1.13}, "in_equilibrium_with": ["solid GaP from the Materials Project", "solid SiP from the Materials Project"]}}, "structure": {"cell": {"a": 3.873, "b": 19.354, "c": 5.471}, "sites": [["Ga", "2a", 0, 0, 0], ["Al", "4d", 0, 0.1998, 0.0002], ["Al", "4d", 0, 0.4002, 0], ["P", "2b", 0, 0.5, 0.7497], ["P", "4d", 0, 0.0999, 0.7497], ["P", "4d", 0, 0.3, 0.7502]], "relaxed_in": "r²SCAN", "starting_structure": "a guess, made by putting other elements into another crystal's structure, and relaxing or resizing it with learned potentials"}, "ground_state": {"method": "r²SCAN", "program": "our DFT code", "energy_above_hull_meV_per_atom": 2, "magnetic_order": "none"}, "notes_on_the_results": {"notes": ["Charges from +1 to −1 were calculated, in a supercell of 50 atoms whose images lie 9.5 Å apart. There, at one mean-value k-point, away from Γ, VASP relaxed eight defect structures with PBEsol, and then, with r²SCAN, the best at each charge that the defect held. A relaxation stops, often at its first step in the second functional, once it is predicted to gain under 4 meV more in the first or 8 meV in the second, and that gain is counted. One that runs out of steps may have up to 50 meV left. The size correction (after Kumagai and Oba) uses a static permittivity of 9.9. Of two sites it is on the one that is lowest at a charge of +1, by 0.03 eV in PBEsol. Its other charges were started only there, and on another site its levels may differ.", "Aligned by the mean electrostatic potential, HSE06's valence-band top lies 0.31 eV below r²SCAN's, and its conduction-band bottom 0.05 eV above r²SCAN's, whose gap is 1.91 eV with the supercell's settings. Unless it is said below, a deep level stays put while those edges move, so its depth changes by that edge's shift.", "The level (+1/0) is shallow: no deeper state of its electron was found by a search that began in PBEsol, and a hydrogen-like model with a calculated band mass of 0.34 free-electron masses binds it by roughly 0.048 eV.", "At a charge of +1, it has 4 P at 2.29 Å, where Al had 4 P at 2.37 Å.", "These energies put the crystal 2 meV per atom above its competing phases of other formulas, which is within the functional's error, so it is taken as level with them, which narrows the chemical potentials' range or fixes them.", "With the Fermi level at the valence-band top, the formation energy is 3.93 eV at a charge of −1. By these runs that charge is never stable, and in a larger cell the defect may not keep it.", "With the Fermi level less than 1.24 eV above the valence-band top its energy is below zero, so it would form until it had pushed the Fermi level back."]}, "run_times": {"this_property": ["Our DFT code, r²SCAN single point (10 atoms, 48 k-points): 7 s on 4 vCPUs (AMD EPYC).", "Our DFT code, HSE06 single point with band energies (10 atoms, 64 k-points, bands at 2 k-points): 63 s on 16 vCPUs (AMD EPYC).", "Our DFT code, r²SCAN single point with band energies (10 atoms, 144 k-points, bands at 4 k-points): 11 s on 4 vCPUs (AMD EPYC).", "Our DFT code, r²SCAN DFPT Γ-point phonons, permittivity and Born charges with their ground state (10 atoms, 80 k-points, further k-points of its own for the field's response): 35 s on 16 vCPUs (AMD EPYC).", "pydefect, finite-size charge corrections, 8 runs: 2 s each on 4 vCPUs (Intel Xeon), summing to 16 s.", "Its runs, timed or not, include those on the perfect crystal, and any on an element, but not those behind its hull of competing phases."]}}